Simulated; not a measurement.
{"formula": "Nb2V2W3", "space_group": "C2/m", "property": "electric field gradients and quadrupole couplings", "method": {"name": "r²SCAN", "program": "dft", "known_error": "In our tests on 74 crystals, 83 quadrupole couplings of various elements lay typically 10% from the measured ones, and within 25% four times in five, though small ones can be far off."}, "notes": ["The gradients are for atoms at rest. Vzz is the tensor's principal value of largest size. A coupling is the size of eQVzz/h, for the isotope's tabulated quadrupole moment Q (Stone, IAEA, INDC(NDS)-0833, 2021). A site's number counts its element's sites in the structure's order.", "Spin–orbit coupling is left out, which can move the gradients at and beside W. In our tests it moved some heavy elements' by next to nothing, and Bi's in Bi₂Se₃ by over half.", "We haven't compared a gradient at W1 and W2 with measurement, so the known error doesn't cover it."], "caution": "Some of these results are doubtful; see the notes after them.", "values": {"sites": {"Nb": {"Vzz_1e21_V_per_m2": -2.73, "asymmetry": 0.01, "Vzz_axis": "at 37° to its shortest bond (to W)", "isotope": "93Nb", "quadrupole_coupling_size_MHz": 21.1, "highest_NQR_line_MHz": 3.52}, "V": {"Vzz_1e21_V_per_m2": -0.29, "asymmetry": 0.29, "isotope": "51V", "quadrupole_coupling_size_MHz": 0.368, "highest_NQR_line_MHz": 0.078}, "W1": {"Vzz_1e21_V_per_m2": 6.47, "asymmetry": 0.35}, "W2": {"Vzz_1e21_V_per_m2": 4.25, "asymmetry": 0.48}}}, "structure": {"cell": {"a": 10.005, "b": 3.16, "c": 7.05, "beta": 98.65}, "sites": [["Nb", "4i", 0.427, 0, 0.2815], ["V", "4i", 0.2911, 0, 0.8614], ["W", "2a", 0, 0, 0], ["W", "4i", 0.1478, 0, 0.4265]], "relaxed_in": "r²SCAN", "starting_structure": "a calculated one from the Alexandria database"}, "ground_state": {"method": "r²SCAN", "program": "dft", "energy_above_hull_meV_per_atom": 68, "magnetic_order": "none"}, "notes_on_the_results": {"notes": ["By Löwdin's projections, Nb's d orbitals hold 4.44 electrons, and dxy + dx²−y² − (dxz + dyz)/2 − dz² is −0.02, with z along the axis of Vzz. These counts move charge from anions to cations, so they compare only between sites with like neighbours, and to about 0.03 electron. A positive imbalance makes Vzz more positive, but uneven p orbitals, which aren't counted, often outweigh it.", "At V, W1 and W2, a coarser mesh of k-points may change the gradient by up to a quarter, or by 0.04 × 10²¹ V/m² where it is small."]}, "run_times": {"this_property": ["r²SCAN single point with electric field gradients, 2 runs (7 atoms): 16 s (1,800 k-points) and 56 s (3,888 k-points) on 16 vCPUs.", "r²SCAN single point (7 atoms, 960 k-points): 17 s on 16 vCPUs (Intel Xeon).", "Together these used 24 vCPU-minutes."]}}